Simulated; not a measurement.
{"formula": "NbCuAl", "space_group": "Amm2", "property": "relaxed structure and formation energy", "method": {"name": "r²SCAN", "program": "dft", "known_error": "On alloys and other crystals with few anions or none in our tests, it missed measured formation enthalpies by 0.05 eV per atom and volumes by 1.5% on average. Its competing phases and elements may have used any of our builds. Put on one zero, their energies agreed within 0.13 meV per atom in nine of ten, but about one magnetic run in fifty ended in another state."}, "notes": ["A learned potential took the relaxation's first steps, and DFT finished it. No distortion of lower symmetry was looked for, except any that an order of spins or orbitals brings, so the crystal may be unstable against one.", "The hull is built from a list of measured and predicted phases of these elements, in the same method. Most of those were relaxed by a learned potential and then loosely by DFT, which in a few left the potential's cell as it was.", "In our tests the cohesive energies of 22 transition metals missed by 0.4 eV per atom on average, and a compound carries its elements' errors in proportion.", "The states at the Fermi level are averaged over about 0.1 eV.", "A label such as Nb1 counts that element's sites, in the structure's order.", "The formation energy is relative to bcc Nb, fcc Cu and fcc Al.", "The relaxed crystal is itself among the listed phases, one from the Materials Project."], "structure": {"cell": {"a": 8.06, "b": 5.063, "c": 8.554}, "sites": [["Nb", "4c", 0.1821, 0, 0], ["Nb", "4c", 0.3121, 0, 0.3261], ["Cu", "2a", 0, 0, 0.492], ["Cu", "2b", 0.5, 0, 0.8236], ["Cu", "4d", 0, 0.2395, 0.2517], ["Al", "4c", 0.2368, 0, 0.668], ["Al", "4e", 0.5, 0.2419, 0.0685]], "relaxed_in": "r²SCAN", "before_relaxation": {"source": "a calculated one from the Materials Project", "space_group": "Amm2", "cell": {"a": 8.079, "b": 5.066, "c": 8.563}, "sites": [["Nb", "4c", 0.1827, 0, 0], ["Nb", "4c", 0.3121, 0, 0.3261], ["Cu", "2a", 0, 0, 0.4926], ["Cu", "2b", 0.5, 0, 0.8237], ["Cu", "4d", 0, 0.2398, 0.2521], ["Al", "4c", 0.2369, 0, 0.668], ["Al", "4e", 0.5, 0.242, 0.0684]]}}, "values": {"formation_energy_eV_per_atom": -0.332, "energy_above_hull_meV_per_atom": 35, "cohesive_energy_eV_per_atom": 4.97, "band_gap_eV": 0.0, "states_at_fermi_level_per_eV_per_atom": 0.46, "unenhanced_sommerfeld_coefficient_mJ_per_K2_per_mol_of_atoms": 1.09, "density_g_per_cm3": 6.98, "volume_Å3_per_atom": 14.54, "magnetic_order": "none", "dimensions_of_bonding": 3, "is_polar": true, "nearest_neighbours_Å": {"Cu–Cu": 2.39, "Cu–Al": 2.43, "Nb–Cu": 2.86, "Nb–Al": 2.87}, "neighbours": {"Nb1": "5 Al (1 at 2.87, 2 at 2.90 and 2 at 2.94 Å), 7 Cu at 2.87 to 2.97 Å and 4 Nb (1 at 2.94, 1 at 2.98 and 2 at 3.12 Å)", "Nb2": "5 Cu (2 at 2.86, 1 at 2.89 and 2 at 2.95 Å), 7 Al at 2.88 to 2.99 Å and 4 Nb (1 at 2.98, 1 at 3.03 and 2 at 3.12 Å)", "Cu1 and Cu3": "4 Cu at 2.39 to 2.64 Å, 2 Al at 2.43 Å and 6 Nb at 2.86 to 2.93 Å [icosahedron]", "Cu2": "6 Al (2 at 2.43, 2 at 2.50 and 2 at 2.54 Å) and 6 Nb (4 at 2.95 and 2 at 2.97 Å) [icosahedron]", "Al1": "4 Cu (3 at 2.43 and 1 at 2.50 Å), 2 Al at 2.63 Å and 6 Nb at 2.87 to 2.99 Å [icosahedron]", "Al2": "2 Cu at 2.43 and 2.54 Å, 4 Al (1 at 2.45, 1 at 2.61 and 2 at 2.63 Å) and 6 Nb (2 at 2.88, 2 at 2.90 and 2 at 2.94 Å) [icosahedron]"}, "lowest_mixture_of_other_formulas": [{"formula": "Nb2CuAl3", "space_group": "P6_3/mmc", "share_of_atoms": 0.5, "formation_energy_eV_per_atom": -0.482, "structure_is_from": "OQMD"}, {"formula": "Nb2Al", "space_group": "P4_2/mnm", "share_of_atoms": 0.25, "formation_energy_eV_per_atom": -0.349, "structure_is_from": "the Materials Project"}, {"formula": "Cu", "share_of_atoms": 0.25}], "energy_above_that_mixture_meV_per_atom": -4}, "notes_on_the_results": {"notes": ["The crystal lies 35 meV per atom above another structure of this formula, one from our own calculations in space group Cmcm. That structure has a formation energy of −0.367 eV per atom and 14.5 Å³ per atom, and is listed with 12 atoms in its primitive cell. On its own mesh of k-points, that structure's gap is zero in r²SCAN.", "No lower state came from starting with parallel or opposed spins."]}, "run_times": {"relaxation_and_ground_state": ["r²SCAN single point, 10 runs: from 9 s (12 atoms, 192 k-points, light settings) to 3.5 min (24 atoms, 90 k-points, spin-polarised, light settings) on 4 vCPUs, summing to 9.7 min.", "r²SCAN single point, 2 runs (24 atoms, spin-polarised, light settings): 20 s (90 k-points) and 31 s (96 k-points) on 16 vCPUs (AMD EPYC).", "r²SCAN relaxation (12 atoms, 256 k-points, 5 steps): 28 s on 4 vCPUs (Intel Xeon 6975P-C).", "r²SCAN single point with band energies (12 atoms, 256 k-points, bands at 219 k-points): 37 s on 4 vCPUs (AMD EPYC 9R45).", "Together these used 57 vCPU-minutes."]}}